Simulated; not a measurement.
{"formula": "Cs3Bi2Cl9", "space_group": "P-3m1", "property": "refractive index and optical absorption", "method": {"name": "r²SCAN+rVV10 by independent particles, moved to HSE06's gap, without excitons, local fields, phonons or spin–orbit coupling", "program": "dft", "known_error": "In our tests on 54 crystals with direct gaps over 1.2 eV, it missed the refractive index measured below the gap by 3% on average, while Abbe numbers were about a quarter too high, and absorption near the edge was often only half the measured."}, "notes": ["If p, d or f levels of Bi form a band edge, spin–orbit coupling mixes them, which can shrink the spread between polarisations.", "The onsets share the error of HSE06's gap. In our tests on 56 compounds of Tl, Pb or Bi, HSE06 without spin–orbit coupling missed the measured gap by 0.5 eV on average, and was usually too wide.", "The remaining notes are on the crystal's structure and ground state.", "Without spin–orbit coupling, the gap in r²SCAN+rVV10 of a compound of Pb, Bi or Po can be far wider than the real one, as it is in PbTe and Bi₂Te₃.", "With spin–orbit coupling a gap in r²SCAN+rVV10 is usually too narrow, so it needn't be nearer the real one than the gap without."], "caution": "Some of these results are doubtful; see the notes after them.", "values": {"refractive_index_at_long_wavelengths": 1.91, "electronic_permittivity": 3.65, "refractive_index_at_589_nm": 1.98, "refractive_index_at_589_nm_by_polarisation": {"across c": 1.98, "along c": 1.99}, "birefringence_at_long_wavelengths": 0.003, "birefringence_at_589_nm": 0.004, "abbe_number": 17, "onset_of_direct_absorption_at_1_per_μm_eV": 3.87, "onset_above_band_gap_eV": 0.03, "onset_of_direct_absorption_at_10_per_μm_eV": 4.17, "direct_absorption_at_589_nm_per_μm": 0, "efficiency_of_an_ideal_solar_cell_0.5_μm_thick_by_direct_absorption_percent": 0.1}, "structure": {"cell": {"a": 7.546, "c": 9.373}, "sites": [["Cs", "1a", 0, 0, 0], ["Cs", "2d", "1/3", "2/3", 0.339], ["Bi", "2d", "1/3", "2/3", 0.8084], ["Cl", "3e", 0.5, 0, 0], ["Cl", "6i", 0.1663, 0.8337, 0.661]], "relaxed_in": "r²SCAN+rVV10", "starting_structure": "a calculated one from the Materials Project"}, "ground_state": {"method": "r²SCAN+rVV10", "program": "dft", "energy_above_hull_meV_per_atom": 0, "magnetic_order": "none"}, "notes_on_the_results": {"notes": ["Every transition is moved up by 0.46 eV, which makes the least direct gap 3.84 eV, as in HSE06. That is also its band gap.", "The transition across r²SCAN+rVV10's least direct gap, at Γ, is allowed: its Kane energy 2|p|²/m is 2.29 eV, as a mean over polarisations (0.00 across c and 6.9 along c).", "Some polarisation reaches 1 per μm at 3.84 eV, and at 4.09 eV all of them do, a spread of 0.25 eV. By axis, it is first reached at 4.09 eV across c and 3.84 eV along c.", "Up to 11 eV, the mean ε₂, smoothed, has peaks of 4.3 at 4.6 eV, 3.6 at 5.4 eV, 5.1 at 6.2 eV and 3.7 at 9.1 eV.", "Spin–orbit coupling, which is left out, narrows the least direct gap by 0.97 eV, and may move the onsets by as much. A solar cell's efficiency could be far from this one.", "The remaining notes are on the crystal's structure and ground state.", "The crystal's relaxation began in space group P321 with 14 atoms in the primitive cell, and ended within 0.03 Å of the higher symmetry of space group P-3m1."]}, "run_times": {"this_property": ["HSE06 single point with band energies (14 atoms, 18 k-points, bands at 3 k-points): 31 s on 16 vCPUs (AMD EPYC).", "r²SCAN+rVV10 single point with independent-particle optics, 2 runs (14 atoms, 36 k-points): 32 s (1 k-point for the optics, 33 empty bands) and 6.9 min (80 empty bands) on 4 vCPUs (AMD EPYC).", "Together these used 38 vCPU-minutes."]}}